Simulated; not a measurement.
{"formula": "La8GaGe5", "space_group": "I-4", "property": "electric field gradients and quadrupole couplings", "method": {"name": "r²SCAN", "program": "dft", "known_error": "In our tests on 74 crystals, none a known magnet or with a U, 83 quadrupole couplings lay typically 10% from the measured ones, but small ones can be far off, and in four salts with nearly degenerate d orbitals Fe's Mössbauer splittings were mostly 1.6 to 3 times too large."}, "notes": ["The gradients are for atoms at rest. Vzz is the tensor's principal value of largest size. A coupling is the size of eQVzz/h, for the isotope's tabulated quadrupole moment Q (Stone, IAEA, INDC(NDS)-0833, 2021). A site's number counts its element's sites in the structure's order.", "At La1, La2, Ge1 and Ge2, a coarser mesh of k-points may change the gradient by up to a quarter, or by 0.04 × 10²¹ V/m² where it is small.", "The gradients are those of the magnetic state, whose order, uneven filling of the orbitals or slight distortion can give a site a gradient or an asymmetry that the structure's symmetry forbids. Where it makes a site's atoms differ, the largest is given. An NQR line leaves out the hyperfine field of that order, which would split it."], "caution": "The crystal's structure or ground state is in some doubt; see the notes after the results.", "values": {"sites": {"La1": {"Vzz_1e21_V_per_m2": -7.64, "asymmetry": 0.38, "isotope": "139La", "quadrupole_coupling_size_MHz": 38.0, "highest_NQR_line_MHz": 8.03}, "La2": {"Vzz_1e21_V_per_m2": -6.69, "asymmetry": 0.36, "isotope": "139La", "quadrupole_coupling_size_MHz": 33.3, "highest_NQR_line_MHz": 7.04}, "Ga": {"Vzz_1e21_V_per_m2": -0.86, "asymmetry": 0.0, "Vzz_axis": "along c", "isotope": "69Ga", "quadrupole_coupling_size_MHz": 3.55, "highest_NQR_line_MHz": 1.77}, "Ge1": {"Vzz_1e21_V_per_m2": 3.57, "asymmetry": 0.0, "isotope": "73Ge", "quadrupole_coupling_size_MHz": 16.9, "highest_NQR_line_MHz": 2.82}, "Ge2": {"Vzz_1e21_V_per_m2": 3.58, "asymmetry": 0.53, "isotope": "73Ge", "quadrupole_coupling_size_MHz": 16.9, "highest_NQR_line_MHz": 2.76}}}, "structure": {"cell": {"a": 9.385, "c": 9.418}, "sites": [["La", "8g", 0.0666, 0.32, 0.9418], ["La", "8g", 0.0689, 0.1849, 0.3104], ["Ga", "2a", 0, 0, 0], ["Ge", "2c", 0, 0.5, 0.25], ["Ge", "8g", 0.1255, 0.2492, 0.6262]], "relaxed_in": "r²SCAN", "starting_structure": "a calculated one from the Alexandria database"}, "ground_state": {"method": "r²SCAN", "program": "dft", "energy_above_hull_meV_per_atom": 28, "magnetic_order": "ferromagnetic", "kind_of_order_is_decided_in_this_method": false}, "notes_on_the_results": {"notes": ["By Löwdin's projections, Ga's p orbital along the axis of Vzz holds 0.86 electrons, and the two across it 0.79 each on average. These counts move charge from anions to cations, so they compare only between sites with like neighbours, and to about 0.03 electron. In our tests an imbalance of under 0.2 electron followed the gradient poorly.", "The remaining notes are on the crystal's structure and ground state.", "The magnetic order is undecided, since no order with opposed spins was tried. DFT often gives a metal weak moments that the real one lacks, so this one's may not be real."]}, "run_times": {"this_property": ["r²SCAN single point with electric field gradients, 2 runs (14 atoms, spin-polarised): 76 s (6×6×6 k-mesh) and 2.8 min (500 k-points) on 16 vCPUs (AMD EPYC).", "r²SCAN single point (14 atoms, 6×6×6 k-mesh, spin-polarised): 99 s on 16 vCPUs (AMD EPYC).", "Together these used 91 vCPU-minutes."]}}